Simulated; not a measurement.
{"formula": "BiPO4", "space_group": "P2_1/m", "property": "Bader charges", "method": {"name": "r²SCAN, with Bader's analysis of the density", "program": "our DFT code", "known_error": "In our tests on over 100 crystals, our DFT code's and VASP's mean charges of an element differed by 0.01 e in the median, and by about 0.3 e at most, in perchlorates, where our DFT code's match a calculation with all the electrons."}, "notes": ["A Bader charge is not an oxidation state: in a salt it's usually smaller, and in an alloy it also counts how the atoms share the space.", "Our own script averages the atoms' charges, and gives any maximum of the density on a bond between two like atoms of a non-metal or metalloid to those atoms.", "The values leave out spin–orbit coupling.", "The remaining notes are on the crystal's structure and ground state.", "With spin–orbit coupling a gap in r²SCAN is usually too narrow, so it needn't be nearer the real one than the gap without."], "caution": "The crystal's structure or ground state is in some doubt; see the notes after the results.", "structure": {"cell": {"a": 4.729, "b": 7.105, "c": 4.883, "beta": 96.71}, "sites": [["Bi", "2e", 0.1627, 0.25, 0.1398], ["P", "2e", 0.6934, 0.25, 0.6259], ["O", "2e", 0.3676, 0.25, 0.6049], ["O", "2e", 0.764, 0.25, 0.324], ["O", "4f", 0.1741, 0.5801, 0.2094]], "relaxed_in": "r²SCAN", "starting_structure": "a calculated one from the Materials Project"}, "values": {"mean_charges_e": {"Bi": 2.16, "P": 3.87, "O": -1.51}, "mean_basin_volumes_Å3": {"Bi": 17.9, "P": 2.8, "O": 15.2}}, "ground_state": {"method": "r²SCAN", "program": "our DFT code", "energy_above_hull_meV_per_atom": 0, "magnetic_order": "none"}, "notes_on_the_results": {"notes": ["The remaining notes are on the crystal's structure and ground state.", "The crystal's relaxation moved far from the starting structure.", "Without spin–orbit coupling, a wide gap in r²SCAN of an oxide of Bi is typically within about 10% of the measured edge of absorption."]}, "run_times": {"this_property": ["Our DFT code, r²SCAN single point with Bader charges (12 atoms, 240 k-points): 16 s on 4 vCPUs (AMD EPYC)."]}}